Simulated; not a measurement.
{"formula": "BaMn2Fe4O11", "space_group": "Cc", "property": "effective masses", "method": {"name": "r²SCAN+U without spin–orbit coupling or phonons, as the bare bands' conductivity masses, averaged over each edge's carriers at 300 K", "program": "The DFT code and BoltzTraP2 26.3.1"}, "notes": ["A carrier's mass is the harmonic mean over directions.", "The distance to the next band is the least at one k-point, among the states within 0.1 eV of the edge.", "A density-of-states mass is that of one band with both spins which would hold as many carriers.", "The moments are held in their order, which a real crystal may have lost at 300 K. Another order, even of nearly the same energy, can halve or double a heavy mass.", "These masses can depend strongly on the U, and with the same U two codes differed by a quarter in one of our tests. Real carriers in such a crystal may hop as small polarons, which are left out.", "Coordinates of k are in the reciprocal axes of the conventional cell.", "The remaining notes are on the crystal's structure and ground state.", "In our tests on oxides, the gap in r²SCAN with a U missed measured ones by 0.5 eV on average, and was about as often too wide as too narrow.", "r²SCAN+U can choose the wrong magnetic order, or give one to a crystal that really has none."], "caution": "Some of these results are doubtful; see the notes after them.", "values": {"electron_mass_mₑ": 5.8, "electron_masses_by_direction_mₑ": {"along b": 3.7, "at 12° from a": 5.0, "at 12° from the normal to the ab plane": 22}, "electron_density_of_states_mass_mₑ": 4.1, "effective_density_of_conduction_states_at_300_K_per_cm3": 2.1e+20, "conduction_bottom_at": "zone-boundary point k = (0, 1, 0)", "distance_to_the_next_conduction_band_of_its_spin_eV": 0.0, "distance_to_the_conduction_bottom_of_the_other_spin_eV": 0.41, "hole_mass_mₑ": 1.8, "hole_masses_by_direction_mₑ": {"along b": 1.1, "at 6° from a": 1.8, "at 6° from the normal to the ab plane": 5.4}, "hole_density_of_states_mass_mₑ": 1.5, "effective_density_of_valence_states_at_300_K_per_cm3": 4.4e+19, "valence_top_at": "Γ", "distance_to_the_next_valence_band_of_its_spin_eV": 0.0, "distance_to_the_valence_top_of_the_other_spin_eV": 0.31}, "structure": {"cell": {"a": 5.809, "b": 10.02, "c": 13.482, "beta": 89.91}, "sites": [["Ba", "4a", -0.0014, 0.1654, 0.0003], ["Mn", "4a", 0.0003, 0.001, 0.7475], ["Mn", "4a", 0.248, 0.2488, 0.7475], ["Fe", "4a", 0.007, 0.4969, 0.8928], ["Fe", "4a", 0.2522, 0.2511, 0.2463], ["Fe", "4a", 0.4927, 0.0026, 0.6021], ["Fe", "4a", 0.4984, 0.333, 0.978], ["O", "4a", -0.0003, 0.3492, 0.4967], ["O", "4a", 0.011, 0.3241, 0.8255], ["O", "4a", 0.014, 0.1619, 0.6726], ["O", "4a", 0.2264, 0.4228, 1.0013], ["O", "4a", 0.2319, 0.0822, 0.17], ["O", "4a", 0.2343, 0.0881, 0.8237], ["O", "4a", 0.265, 0.4115, 0.6726], ["O", "4a", 0.2688, 0.4182, 0.326], ["O", "4a", 0.2731, 0.0772, 0.4927], ["O", "4a", 0.4888, 0.1747, 0.6706], ["O", "4a", 0.4883, 0.3365, 0.826]], "relaxed_in": "r²SCAN+U (U = 1.7 eV on Mn and 2.5 eV on Fe)", "starting_structure": "a calculated one from the Materials Project"}, "ground_state": {"method": "r²SCAN+U", "program": "dft", "energy_above_hull_meV_per_atom": 0, "magnetic_order": "ferrimagnetic"}, "notes_on_the_results": {"notes": ["HSE06 puts the conduction bottom at zone-boundary point k = (0.5, 0.5, 0.5), so the electrons' masses may differ from these.", "The gap of these bands, 1.44 eV, is well under HSE06's, 2.47, but HSE06 can overstate the gaps of such compounds, so either may be the nearer."], "on_the_method": {"known_error": "We have no test on magnets or on bands as narrow as its electrons', whose masses depend strongly on the functional and the U, and whose real carriers often hop as small polarons."}}, "run_times": {"this_property": ["r²SCAN+U single point with band energies, 9 runs (36 atoms, 120 k-points, spin-polarised): from 1.9 min (bands at 12 k-points) to 10 min (bands at 160 k-points) on 16 vCPUs (Intel Xeon), summing to 50 min.", "BoltzTraP2, band interpolation and Boltzmann transport (36 atoms, 19 bands, 435 irreducible k-points): 49 s on 4 vCPUs (AMD EPYC).", "Together these used 13 vCPU-hours."]}}